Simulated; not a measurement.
{"formula": "Ag6NiCl12", "space_group": "R-3", "property": "orbital make-up of the electronic states", "method": {"name": "r²SCAN+U+rVV10 (U = 2.4 eV on Ni), with Löwdin's projections of the states", "program": "our DFT code", "known_error": "In our tests on eleven compounds of Cr to Ni, VASP's U, which acts on other orbitals than our DFT code's, gave the d states 1 to 9 points more of the valence edge, in one made the lowest empty state another band's, and moved the d states' centre up by up to 0.4 eV and the anion's p down by up to 0.6 in the five where those were compared, while another choice of orbitals often changes a share by 10 to 60% of itself."}, "notes": ["Our DFT code projects the states on free atoms' orbitals, made orthogonal by Löwdin's method, and our own script averages over energy, so counts and shares are approximate.", "A shell's centre is the mean energy of the middle 80% of its filled states, over all its element's atoms, and its marks are the means around their 10% and 90% points. Its count includes its share of the bonds, so a formally empty shell has one too.", "Energies are from the Fermi level, and states are counted down to −12 eV, or −17 for Cl 3p. A shell may have gaps between its marks, so its centre is a mean and needn't be a level. Weight in a distant band can pull a mark far out, and the centre too.", "The U lowers the filled states of the shell that it acts on and raises the empty ones, so these figures depend on its size.", "Densities of states are of both spins, and are converged to about 5%, except beside narrow peaks and in dips. Those at the Fermi level are averaged over about 0.1 eV, so beside a steep edge they take in its tail.", "The rest of the states lies in shells that aren't named, such as most elements' outer s, or in no orbital, as between the atoms. Most metals' empty p shells aren't projected on, so their neighbours' counts and shares take in part of that weight.", "The remaining notes are on the crystal's structure and ground state.", "r²SCAN+U+rVV10 can choose the wrong magnetic order, or give one to a crystal that really has none."], "caution": "The crystal's structure or ground state is in some doubt; see the notes after the results.", "structure": {"cell": {"a": 11.068, "c": 11.949}, "sites": [["Ag", "18f", 0.0325, 0.2683, 0.664], ["Ni", "3a", 0, 0, 0], ["Cl", "18f", 0.0126, 0.1903, 0.3731], ["Cl", "18f", 0.0011, 0.1781, 0.8849]], "relaxed_in": "r²SCAN+U+rVV10 (U = 2.4 eV on Ni)", "starting_structure": "a calculated one from the Alexandria database"}, "values": {"filled_shells": {"Ag 4d": {"electrons_per_atom": 9.6, "centre_eV": -2.94, "lower_mark_eV": -4.6, "upper_mark_eV": -1.2}, "Ni 3d": {"electrons_per_atom": 8.3, "centre_eV": -3.52, "lower_mark_eV": -5.5, "upper_mark_eV": -1.7}, "Cl 3p": {"electrons_per_atom": 5.5, "centre_eV": -2.74, "lower_mark_eV": -4.9, "upper_mark_eV": -0.8}}, "states_at_the_fermi_level_per_eV_per_atom": 0.45, "mean_states_per_eV_per_atom_in_ranges_from_the_fermi_level": {"−1.5 to 0 eV": 0.93, "−0.3 to 0 eV": 0.66, "0 to 0.3 eV": 0.66, "0 to 1.5 eV": 0.14}, "shares_at_the_fermi_level_percent": {"Cl 3p": 62, "Ag 4d": 35, "Ni 3d": 2, "the rest": 2}, "states_at_the_fermi_level_per_eV_per_atom_of_its_element": {"Ag 4d": 0.5, "Ni 3d": 0.13, "Cl 3p": 0.44}}, "ground_state": {"method": "r²SCAN+U+rVV10", "program": "our DFT code", "energy_above_hull_meV_per_atom": 44, "magnetic_order": "ferromagnetic", "kind_of_order_is_decided_in_this_method": false}, "notes_on_the_results": {"notes": ["Within 1.5 eV of the Fermi level the density of states, per eV and atom and averaged over about 0.1 eV, is highest (1.84) at −1.05 eV. Within 1.5 eV of the Fermi level it is lowest (0.000) at the upper end of that range.", "The remaining notes are on the crystal's structure and ground state.", "The crystal's relaxation moved far from the starting structure.", "The crystal's strongest bonds, judged by their lengths, formed layers before its relaxation, and now form a three-dimensional network.", "The magnetic order is undecided, since the lowest states are too close to rank with confidence.", "The electrons with a U may settle in several states, and this is the lowest that a search found in this cell.", "The crystal comes out as a metal with its U, which suits insulators: a U favours moments, and an order of charges or orbitals that would open a gap can be missed."]}, "run_times": {"this_property": ["Our DFT code, r²SCAN+U+rVV10 single point with density of states (19 atoms, 5×5×5 k-mesh, 9×9×9 k-mesh for the density of states, spin-polarised): 63 s on 16 vCPUs (AMD EPYC)."]}}